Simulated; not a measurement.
{"formula": "V6O5F19", "space_group": "P1", "property": "magnetic ground state among collinear orders", "method": {"name": "r²SCAN+U+rVV10 (U = 1 eV on V)", "program": "dft", "known_error": "On oxides and halides with a U in our tests, it told rightly whether a magnet has a net moment or is an antiferromagnet in 158 of 184, missed measured ordered moments by 0.3 μB on average, and gave an order to 10 of 11 that really have none. Its competing phases and elements may have used any of our builds. Put on one zero, their energies agreed within 0.13 meV per atom in nine of ten, but about one magnetic run in fifty ended in another state."}, "notes": ["The moments are spins alone, and a site's is that within a sphere whose radius is about 0.4 of its atom's shortest bond.", "A label such as V2 counts that element's sites, in the structure's order.", "In our tests on five chlorides and bromides, the gap in r²SCAN with a U was up to 1.5 eV too narrow. We have tested no fluoride, whose gap may be several eV too narrow.", "A U can give moments to a compound with one d electron that really has none, as it does the metal SrVO₃, and VO₂, whose ions really pair."], "caution": "Some of these results are doubtful; see the notes after them.", "values": {"magnetic_order": "antiferromagnetic", "kind_of_order_is_decided_in_this_method": true, "net_moment_μB_per_formula_unit": 0.0, "site_moments_μB": {"V2": [0.05, -0.05], "V5": [0.73, -0.73], "O4": [0.03, -0.03], "F10": [0.04, -0.04], "F12": [0.04, -0.04]}, "list_of_orders": [{"order": "the ground state's order (spins opposed in none of the V5–V5 pairs at 5.05 Å, all at 5.38 Å and none at 13.77 Å)", "energy_meV_per_magnetic_atom": -1.6}, {"order": "spins opposed in none of the V5–V5 pairs at 5.05 Å, all at 5.38 Å and all at 13.77 Å", "energy_meV_per_magnetic_atom": -1.6}, {"order": "spins opposed in all of the V5–V5 pairs at 5.05 Å, all at 5.38 Å and none at 13.77 Å", "energy_meV_per_magnetic_atom": -1.5}, {"order": "spins opposed in all of the V5–V5 pairs at 5.05 Å, all at 5.38 Å and all at 13.77 Å", "energy_meV_per_magnetic_atom": -1.5}, {"order": "parallel spins", "energy_meV_per_magnetic_atom": 0}]}, "structure": {"cell": {"a": 5.045, "b": 5.376, "c": 13.771, "alpha": 81.21, "beta": 89.9, "gamma": 89.11}, "sites": [["V", "1a", 0, 0, 0], ["V", "1a", 0.0318, 0.4339, 0.3371], ["V", "1a", 0.1481, 0.7258, 0.682], ["V", "1a", 0.5117, 0.4838, 0.0149], ["V", "1a", 0.546, 0.9063, 0.3425], ["V", "1a", 0.645, 0.1947, 0.6653], ["O", "1a", 0.3558, 0.2333, 0.0459], ["O", "1a", 0.388, 0.9, 0.706], ["O", "1a", 0.7611, 0.8447, 0.9691], ["O", "1a", 0.8561, 0.6854, 0.3081], ["O", "1a", 0.8873, 1.0163, 0.6406], ["F", "1a", 0.1748, 0.7339, 0.5563], ["F", "1a", 0.1708, 0.3921, 0.2251], ["F", "1a", 0.1832, 0.0723, 0.8927], ["F", "1a", 0.244, 0.7216, 0.0405], ["F", "1a", 0.281, 0.4142, 0.7085], ["F", "1a", 0.2571, 0.0823, 0.3758], ["F", "1a", 0.3397, 0.5853, 0.3728], ["F", "1a", 0.4493, 0.2324, 0.5601], ["F", "1a", 0.4398, 0.5648, 0.8908], ["F", "1a", 0.4502, 0.9034, 0.2223], ["F", "1a", 0.6745, 0.1768, 0.7915], ["F", "1a", 0.6714, 0.8355, 0.4603], ["F", "1a", 0.6771, 0.5239, 0.1221], ["F", "1a", 0.7773, 0.5006, 0.64], ["F", "1a", 0.7524, 0.2023, 0.3107], ["F", "1a", 0.8373, 0.3288, 0.9748], ["F", "1a", 0.9519, 0.6874, 0.7872], ["F", "1a", 0.9481, 0.3443, 0.4594], ["F", "1a", 0.9448, 0.0072, 0.1242]], "relaxed_in": "r²SCAN+U+rVV10 (U = 1 eV on V)", "starting_structure": "a calculated one from the Materials Project"}, "ground_state": {"method": "r²SCAN+U+rVV10", "program": "dft", "energy_above_hull_meV_per_atom": 27}, "notes_on_the_results": {"notes": ["By their coarse meshes of k-points, the list's energies can be several meV off.", "The crystal's relaxation moved far from the starting structure.", "Started from a learned potential's guess instead, DFT relaxes the crystal into another form, with space group P1 and 11.84 Å³ per atom, which is 6 meV per atom lower. That form is antiferromagnetic, with moments of up to 0.73 μB within atomic spheres.", "Another structure of this formula, one from the Materials Project in space group P1 too but with its atoms arranged differently, lies 12 meV per atom below the crystal.", "Spins are parallel out to 5.05 Å, and opposed in all of the V5–V5 pairs at 5.38 Å and in all at 7.32 Å. The spins form alternating (010) layers, 5.3 Å apart.", "This is the lowest state found from 13 collinear starts. The list's distances and energies, per magnetic atom, are from rougher runs with fewer k-points, on the structure relaxed from parallel spins. With the two compared states relaxed and with the full k-points, this state lies 1.6 meV per magnetic atom below parallel spins. The list leaves out further states, from −0.2 up. The atoms that count as magnetic here are 1/6 of the V.", "The electrons with a U may settle in several states, and this is the lowest that a search found in this cell."]}}